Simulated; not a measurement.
{"series": "Mn on B's site in different crystals", "what_changes": "the host, in order of its band gap", "about": "These values are gathered from the members' own records, and the series may have further members that aren't given here. A pair of members is compared in the methods that have both. The methods disagree on it if two put it in opposite orders, each by more than any stated margin, and it's otherwise too close to tell if one is within that margin. Signs are counted likewise. A percentage is null where the mean size is within the margin. Agreement between methods doesn't show that they're right.", "quantities": [{"quantity": "the donor level, at which it stops being positive, in eV below the conduction-band bottom", "methods_and_checks": ["Each member is one guest atom in a supercell at one k-point, corrected for the cell's size, and usually by a larger cell in r²SCAN, which in narrow gaps has four. With VASP its structures were searched for in PBEsol and relaxed in r²SCAN, with rVV10 where that is named. The hybrids HSE06 and DD-RSH-CAM, in our DFT code, start mainly from those and from each other's, and r²SCAN's levels are set against HSE06's band edges, so the three aren't independent. Spin–orbit coupling is left out. Where an element has several sites, members may be on different ones. A value that isn't settled is left out, and the members' own records have further doubts. On 104 measured levels r²SCAN was 14% of the gap off on average, which passed our mark. It missed on 3d metals on a site and in Ge. On 105 measured levels HSE06 was 13% of the gap off on average, which passed our mark. It missed on 3d metals on a site, on interstitials and in Ge. On 98 measured levels DD-RSH-CAM was 16% of the gap off on average, which passed our mark. It missed on 3d metals on a site, on interstitials, in Ge, on single acceptors, on interstitial hydrogen and on 3d metals. The tests of the method as it's run here weren't blind: the calculation, and our rules for which values count, were refined after results on those cases had been seen, though nothing was fitted to them. In earlier blind tests against measurement, all three passed our mark on hydrogen and missed it on single donors, and r²SCAN passed it on 3d metals and missed it on single acceptors. A level in the gap is never negative, so the tally of signs says nothing here."], "members": [{"member": "BAs (F-43m)", "r²SCAN": 1.47, "HSE06": 1.66, "DD-RSH-CAM": 1.62}, {"member": "BP (F-43m)", "r²SCAN": 1.63, "HSE06": 1.55, "DD-RSH-CAM": 1.57}, {"member": "Al7BN8 (Cm)", "r²SCAN": 3.7, "HSE06": 4.2, "DD-RSH-CAM": 5.08}, {"member": "BN (P6_3/mmc)", "r²SCAN+rVV10": 3.31, "HSE06": 3.71, "DD-RSH-CAM": 4.83}, {"member": "BN (F-43m)", "r²SCAN": 3.5, "HSE06": 4.04, "DD-RSH-CAM": 4.92}], "agreement": {"margin": 0.05, "all methods": {"on_each_member's_sign": {"agree": 5, "disagree": 0}, "on_each_pair's_order": {"agree": 9, "disagree": 1}}, "DD-RSH-CAM against HSE06": {"on_each_member's_sign": {"agree": 5, "disagree": 0}, "on_each_pair's_order": {"agree": 9, "disagree": 0, "too_close_to_tell": 1}, "mean_difference": 0.572, "mean_absolute_difference_as_percent_of_the_mean_size": 19.4, "mean_absolute_difference_in_changes_between_members_as_percent_of_their_mean_size": 41.4}, "r²SCAN against HSE06": {"on_each_member's_sign": {"agree": 4, "disagree": 0}, "on_each_pair's_order": {"agree": 5, "disagree": 1}, "mean_difference": -0.288, "mean_absolute_difference_as_percent_of_the_mean_size": 11.4, "mean_absolute_difference_in_changes_between_members_as_percent_of_their_mean_size": 21.0}}}, {"quantity": "the acceptor level, at which it turns negative, in eV above the valence-band top", "methods_and_checks": ["Each member is one guest atom in a supercell at one k-point, corrected for the cell's size, and usually by a larger cell in r²SCAN, which in narrow gaps has four. With VASP its structures were searched for in PBEsol and relaxed in r²SCAN, with rVV10 where that is named. The hybrids HSE06 and DD-RSH-CAM, in our DFT code, start mainly from those and from each other's, and r²SCAN's levels are set against HSE06's band edges, so the three aren't independent. Spin–orbit coupling is left out. Where an element has several sites, members may be on different ones. A value that isn't settled is left out, and the members' own records have further doubts. On 104 measured levels r²SCAN was 14% of the gap off on average, which passed our mark. It missed on 3d metals on a site and in Ge. On 105 measured levels HSE06 was 13% of the gap off on average, which passed our mark. It missed on 3d metals on a site, on interstitials and in Ge. On 98 measured levels DD-RSH-CAM was 16% of the gap off on average, which passed our mark. It missed on 3d metals on a site, on interstitials, in Ge, on single acceptors, on interstitial hydrogen and on 3d metals. The tests of the method as it's run here weren't blind: the calculation, and our rules for which values count, were refined after results on those cases had been seen, though nothing was fitted to them. In earlier blind tests against measurement, all three passed our mark on hydrogen and missed it on single donors, and r²SCAN passed it on 3d metals and missed it on single acceptors. A level in the gap is never negative, so the tally of signs says nothing here."], "members": [{"member": "BAs (F-43m)", "HSE06": 0.7}, {"member": "BP (F-43m)", "r²SCAN": 1.75, "HSE06": 1.09, "DD-RSH-CAM": 1.0}, {"member": "Al7BN8 (Cm)", "r²SCAN": 2.3, "HSE06": 1.86, "DD-RSH-CAM": 1.91}, {"member": "BN (P6_3/mmc)", "r²SCAN+rVV10": 3.54, "HSE06": 3.31, "DD-RSH-CAM": 3.53}, {"member": "BN (F-43m)", "r²SCAN": 3.3, "HSE06": 2.88, "DD-RSH-CAM": 3.02}]}, {"quantity": "formation energy from the elements at 0 K, with the Fermi level in mid-gap, in eV", "methods_and_checks": ["The guest comes from its element at 0 K, and any atom that it replaces returns to its own, so no compound limits their chemical potentials. The Fermi level is in the middle of HSE06's gap, and each method has its own lowest charge there. The elements have r²SCAN's structures and magnetic orders in each method, but for weak moments and moves worth under 0.05 eV, and any change that r²SCAN found in a larger supercell is added in each. Unless it's noted otherwise, the r²SCAN and rev-vdW-DF2 values are VASP's, shifted by our DFT code's difference from it on single points in r²SCAN. The HSE06 value comes from the same code and supercells as its levels, with no dispersion forces. The rev-vdW-DF2 value comes from single points in VASP on r²SCAN's structures and spins, at each charge within 0.5 eV of the lowest in r²SCAN. HSE06's and rev-vdW-DF2's formation energies haven't been checked against measurements."], "members": [{"member": "BAs (F-43m)", "note": "The charge in mid-gap is 0 in r²SCAN, −1 in HSE06, 0 in rev-vdW-DF2. HSE06's value rests on elemental Mn, and a hybrid is poorly suited to a magnetic metal.", "r²SCAN": 2.37, "HSE06": 2.07, "rev-vdW-DF2": 2.77}, {"member": "BP (F-43m)", "note": "HSE06's value rests on elemental Mn, and a hybrid is poorly suited to a magnetic metal.", "r²SCAN": 3.02, "HSE06": 3.37, "rev-vdW-DF2": 2.67}, {"member": "Al7BN8 (Cm)", "note": "HSE06's value rests on elemental Mn, and a hybrid is poorly suited to a magnetic metal.", "r²SCAN": -0.13, "HSE06": -0.78, "rev-vdW-DF2": 0.89}, {"member": "BN (P6_3/mmc)", "note": "HSE06's value rests on elemental Mn, and a hybrid is poorly suited to a magnetic metal.", "r²SCAN+rVV10": 5.18, "HSE06": 5.12, "rev-vdW-DF2": 5.53}, {"member": "BN (F-43m)", "note": "The charge in mid-gap is 0 in r²SCAN, −1 in HSE06, 0 in rev-vdW-DF2. HSE06's value rests on elemental Mn, and a hybrid is poorly suited to a magnetic metal.", "r²SCAN": 6.73, "HSE06": 6.59, "rev-vdW-DF2": 6.67}], "agreement": {"margin": 0.1, "all methods": {"on_each_member's_sign": {"agree": 4, "disagree": 1}, "on_each_pair's_order": {"agree": 9, "disagree": 0, "too_close_to_tell": 1}}, "rev-vdW-DF2 against HSE06": {"on_each_member's_sign": {"agree": 4, "disagree": 1}, "on_each_pair's_order": {"agree": 9, "disagree": 0, "too_close_to_tell": 1}, "mean_difference": 0.432, "mean_absolute_difference_as_percent_of_the_mean_size": 19.9, "mean_absolute_difference_in_changes_between_members_as_percent_of_their_mean_size": 30.1}, "r²SCAN against HSE06": {"on_each_member's_sign": {"agree": 4, "disagree": 0}, "on_each_pair's_order": {"agree": 6, "disagree": 0}, "mean_difference": 0.185, "mean_absolute_difference_as_percent_of_the_mean_size": 11.2, "mean_absolute_difference_in_changes_between_members_as_percent_of_their_mean_size": 13.5}}}]}